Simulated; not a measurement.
{"material": "amorphous Sb₃₆Ge₂₄Te₂₆S₁₄", "nominal_atomic_percent": {"Ge": 24.0, "S": 14.0, "Sb": 36.0, "Te": 26.0}, "how_its_cells_were_made": "A learned potential (a NEP) cooled 6 melts of about 100 atoms (starting temperature 1200 K) at 0.7 K/ps, under 0.3 GPa, and another, PET-MAD, annealed them. VASP, in r²SCAN+rVV10 without spin, then relaxed each glass's atoms and volume at 0 K. The melts were cooled under a load, which was chosen to bring six trial glasses near their measured densities. So fast a quench leaves more disorder than a real glass has, and the composition may really crystallise or unmix.", "cell": "Number 2 of 6. One cell's values scatter about the glass's.", "atoms_in_the_cell": {"Ge": 24, "S": 14, "Sb": 36, "Te": 26}, "structure": {"method": "A learned potential's quench, last relaxed in r²SCAN+rVV10 by our DFT code.", "cubic_cell_side_angstrom": 14.546, "positions_angstrom": {"Ge": [[9.16, 4.08, 1.14], [2.66, 10.69, 4.54], [11.27, 12.97, 6.5], [13.03, 10.21, 4.32], [1.49, 12.87, 1.16], [12.38, 5.05, 9.86], [5.74, 12.23, 6.13], [12.04, 9.7, 6.61], [10.44, 5.76, 14.37], [3.45, 7.78, 7.21], [9.36, 9.83, 0.85], [3.16, 4.76, 1.48], [4.27, 9.01, 5.29], [13.54, 6.38, 6.51], [0.73, 9.12, 4.86], [1.5, 7.11, 3.56], [3.18, 6.04, 11.13], [13.8, 0.45, 7.2], [8.08, 8.5, 12.1], [11.32, 13.96, 8.85], [7.04, 4.44, 2.55], [9.76, 6.66, 12.18], [3.62, 0.24, 9.49], [9.35, 14.1, 12.66]], "S": [[10.59, 0.03, 5.11], [2.12, 0.56, 11.25], [13.46, 14.54, 9.35], [11.51, 7.53, 6.97], [13.16, 7.13, 10.22], [6.21, 10.0, 6.03], [1.58, 6.01, 12.72], [6.29, 6.59, 9.31], [13.05, 4.53, 7.74], [6.76, 2.01, 2.5], [14.45, 10.02, 12.05], [9.22, 10.23, 13.07], [12.37, 4.89, 13.58], [10.53, 1.54, 8.52]], "Sb": [[7.55, 1.43, 4.68], [3.59, 11.15, 2.11], [9.07, 13.77, 0.82], [11.51, 8.55, 11.3], [0.36, 1.97, 4.07], [3.01, 1.09, 3.52], [10.29, 2.0, 12.09], [4.1, 5.25, 7.11], [7.09, 9.04, 2.68], [11.6, 1.93, 6.34], [11.46, 7.89, 3.72], [0.75, 3.61, 1.21], [7.1, 1.38, 8.33], [3.38, 7.45, 1.68], [5.24, 7.09, 3.77], [13.9, 12.52, 6.08], [5.21, 8.89, 8.91], [1.67, 9.52, 13.65], [1.44, 3.59, 12.87], [5.63, 5.54, 12.14], [6.8, 12.08, 0.15], [14.18, 6.16, 1.9], [1.94, 4.98, 5.2], [12.42, 2.45, 14.01], [4.97, 12.45, 10.39], [8.58, 6.79, 8.32], [0.82, 8.31, 7.46], [5.58, 8.25, 13.19], [12.8, 11.16, 13.69], [5.17, 13.57, 2.12], [12.58, 5.27, 4.12], [3.07, 12.81, 6.15], [0.96, 12.95, 11.34], [8.74, 7.77, 4.7], [4.13, 3.78, 3.75], [9.67, 4.85, 10.25]], "Te": [[13.9, 3.11, 10.94], [3.01, 12.01, 13.19], [11.0, 11.95, 1.67], [9.12, 9.25, 9.65], [8.58, 4.91, 4.78], [13.11, 10.96, 8.62], [2.99, 0.76, 0.73], [5.19, 1.46, 6.28], [2.22, 4.62, 9.17], [8.14, 3.01, 13.51], [14.54, 10.31, 1.28], [5.49, 1.99, 10.44], [4.8, 3.8, 14.23], [3.16, 8.64, 10.85], [9.73, 10.91, 6.24], [10.48, 12.49, 10.87], [1.38, 1.79, 6.84], [7.04, 12.91, 8.42], [11.48, 8.04, 0.85], [7.43, 13.04, 4.24], [2.83, 11.32, 8.52], [13.86, 13.77, 13.52], [6.62, 14.02, 12.61], [11.06, 2.49, 1.96], [7.42, 7.19, 0.56], [14.08, 13.9, 3.3]]}}, "density": {"method": "The volume that VASP's r²SCAN+rVV10 gave after the learned potential's quench.", "known_error": "It was about 4% under the measured density in 32 chalcogenide glasses and films.", "g_per_cm3": 5.34}, "thermal_conductivity": {"method": "Calculated by the harmonic theory of Allen and Feldman, in r²SCAN+rVV10 without spin, by our plane-wave PAW DFT code. That relaxed the cell's atoms again at its volume, to 0.003 eV/Å, and found its force constants by perturbation theory, at 300 eV and Γ. They were interpolated to 4×4×4 wavevectors, with the long-ranged forces of the Born charges. A mode's diffusivity sums its couplings to the others by the heat flux, and we gave that sum's delta function a Gaussian's standard deviation of 0.37 meV, which is four spacings of the lower half of the modes. The modes have Bose–Einstein statistics, and the structure is frozen at every temperature. Anharmonicity, the long free paths of sound waves, any electrons' heat and a film's interfaces are left out.", "known_error": "It usually reads low, and it failed its check on changes. For about 35 chalcogenide glasses and films at room temperature, it gave a median of about 0.75 of the measured value, and 0.6 to 1.15 for eight in ten. Most bulk selenides read about 0.7, as did Ge₂Sb₂Te₅, the best-measured film, while one laboratory's films and two Te-rich glasses mostly read high. It followed the changes among bulk Ge–Ga–Se glasses, but among like tellurides it did worse than assuming none. Other temperatures are unchecked, and many such glasses soften or crystallise below 600 K.", "at_300_k_w_per_m_k": 0.138, "along_x_y_and_z_at_300_k_w_per_m_k": [0.145, 0.126, 0.145], "by_temperature_w_per_m_k": {"100 K": 0.129, "150 K": 0.134, "200 K": 0.137, "250 K": 0.138, "300 K": 0.138, "400 K": 0.139, "500 K": 0.139, "600 K": 0.14}}, "dielectric_response": {"method": "Perturbation theory in r²SCAN+rVV10 by our DFT code, on one shifted k-point, with the ions' part from the harmonic modes at Γ. One soft mode can dominate that part in a cell.", "known_error": "These weren't checked against measurements, and defect levels in a quenched cell's gap can inflate them. In 99 chalcogenide cells the electronic constant was a median 6% above that of a method in VASP, and the static one 9%. In this cell, the program warned that the k-points may be too few for this response.", "electronic_dielectric_constant": 17.8, "static_dielectric_constant": 32.2, "mean_born_charges_e": {"Ge": 1.7, "S": -2.52, "Sb": 1.18, "Te": -1.85}}, "run_times": ["r²SCAN+rVV10 relaxation, perturbation theory with a field and Allen–Feldman sums in our DFT code (100 atoms): 913 s on 16 vCPUs (AMD EPYC)."]}